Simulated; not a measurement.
{"formula": "RhPdB", "space_group": "C2/m", "property": "orbital make-up of the electronic states", "method": {"name": "r²SCAN, with Löwdin's projections of the states", "program": "our DFT code", "known_error": "In our tests on 61 crystals, our DFT code and VASP agreed within 0.05 eV on a centre and 1 point on a share nine times in ten, but another choice of orbitals often changes a share by 10 to 60% of itself, and typically moves a centre by 0.1 eV, or by 0.3 for an early metal's d and 0.7 for a metal's p."}, "notes": ["Our DFT code projects the states on free atoms' orbitals, made orthogonal by Löwdin's method, and our own script averages over energy, so counts and shares are approximate.", "A shell's centre is the mean energy of the middle 80% of its filled states, over all its element's atoms, and its marks are the means around their 10% and 90% points. Its count includes its share of the bonds, so a formally empty shell has one too.", "Energies are from the Fermi level, and states are counted down to −12 eV, or −17 for B 2p. A shell may have gaps between its marks, so its centre is a mean and needn't be a level. Weight in a distant band can pull a mark far out, and the centre too.", "Densities of states are of both spins, and are converged to about 5%, except beside narrow peaks and in dips. Those at the Fermi level are averaged over about 0.1 eV, so beside a steep edge they take in its tail.", "The rest of the states lies in shells that aren't named, such as most elements' outer s, or in no orbital, as between the atoms. Most metals' empty p shells aren't projected on, so their neighbours' counts and shares take in part of that weight."], "caution": "The crystal's structure or ground state is in some doubt; see the notes after the results.", "structure": {"cell": {"a": 8.978, "b": 2.867, "c": 6.722, "beta": 125.64}, "sites": [["Rh", "4i", 0.0694, 0, 0.367], ["Pd", "4i", 0.3185, 0, 0.8918], ["B", "4i", 0.3769, 0, 0.3555]], "relaxed_in": "r²SCAN", "starting_structure": "a calculated one from the Alexandria database"}, "values": {"filled_shells": {"Rh 4d": {"electrons_per_atom": 8.2, "centre_eV": -2.92, "lower_mark_eV": -6.2, "upper_mark_eV": -0.7}, "Pd 4d": {"electrons_per_atom": 9.2, "centre_eV": -3.36, "lower_mark_eV": -5.8, "upper_mark_eV": -1.1}, "B 2p": {"electrons_per_atom": 2.3, "centre_eV": -5.31, "lower_mark_eV": -8.3, "upper_mark_eV": -1.9}}, "states_at_the_fermi_level_per_eV_per_atom": 0.45, "mean_states_per_eV_per_atom_in_ranges_from_the_fermi_level": {"−1.5 to 0 eV": 0.92, "−0.3 to 0 eV": 0.52, "0 to 0.3 eV": 0.39, "0 to 1.5 eV": 0.33}, "shares_at_the_fermi_level_percent": {"Rh 4d": 51, "Pd 4d": 24, "B 2p": 13, "the rest": 12}, "states_at_the_fermi_level_per_eV_per_atom_of_its_element": {"Rh 4d": 0.68, "Pd 4d": 0.32, "B 2p": 0.17}}, "ground_state": {"method": "r²SCAN", "program": "our DFT code", "energy_above_hull_meV_per_atom": 101, "magnetic_order": "none"}, "notes_on_the_results": {"notes": ["Within 1.5 eV of the Fermi level the density of states, per eV and atom and averaged over about 0.1 eV, is highest (1.19) at −1.30 eV. Within 1.5 eV of the Fermi level it is lowest (0.27) at +1.40 eV.", "The remaining notes are on the crystal's structure and ground state.", "The crystal lies 101 meV per atom above another structure of this formula, one built by analogy with a form of IrPdB, in space group Fdd2."]}, "run_times": {"this_property": ["Our DFT code, r²SCAN single point with density of states (6 atoms, 13×13×13 k-mesh, 25×25×25 k-mesh for the density of states): 83 s on 16 vCPUs (Intel Xeon)."]}}